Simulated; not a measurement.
{"formula": "Ba2CdGe2O7", "space_group": "P-42_1m", "property": "refractive index and optical absorption", "method": {"name": "r²SCAN by independent particles, moved to HSE06's gap, without excitons, local fields, phonons or spin–orbit coupling", "program": "dft", "known_error": "In our tests on 54 crystals with direct gaps over 1.2 eV, it missed the refractive index measured below the gap by 3% on average, while Abbe numbers were about a quarter too high, and absorption near the edge was often only half the measured."}, "notes": ["The remaining notes are on the crystal's structure and ground state.", "The gap in r²SCAN is typically 20 to 30% too narrow, by our tests."], "values": {"refractive_index_at_long_wavelengths": 1.75, "electronic_permittivity": 3.05, "refractive_index_at_589_nm": 1.77, "refractive_index_at_589_nm_by_polarisation": {"across c": 1.76, "along c": 1.79}, "birefringence_at_long_wavelengths": 0.025, "birefringence_at_589_nm": 0.025, "abbe_number": 41, "onset_of_direct_absorption_at_1_per_μm_eV": 4.79, "onset_above_band_gap_eV": 0.18, "onset_of_direct_absorption_at_10_per_μm_eV": 5.48, "direct_absorption_at_589_nm_per_μm": 0, "efficiency_of_an_ideal_solar_cell_0.5_μm_thick_by_direct_absorption_percent": 0.0}, "structure": {"cell": {"a": 8.661, "c": 5.537}, "sites": [["Ba", "4e", 0.1656, 0.6656, 0.4935], ["Cd", "2a", 0, 0, 0], ["Ge", "4e", 0.3626, 0.8626, 0.0531], ["O", "2c", 0, 0.5, 0.8338], ["O", "4e", 0.3601, 0.8601, 0.7419], ["O", "8f", 0.0773, 0.1963, 0.7904]], "relaxed_in": "r²SCAN", "starting_structure": "a calculated one from the Materials Project"}, "ground_state": {"method": "r²SCAN", "program": "dft", "energy_above_hull_meV_per_atom": 0, "magnetic_order": "none"}, "notes_on_the_results": {"notes": ["Every transition is moved up by 1.11 eV, which makes the least direct gap 4.76 eV, as in HSE06. The band gap in HSE06 is 4.62 eV, and without phonons nothing is absorbed between the two.", "The transition across r²SCAN's least direct gap, at Γ, is allowed: its Kane energy 2|p|²/m is 2.50 eV, as a mean over polarisations (3.7 across c and 0.00 along c). That is summed over the 2 transitions within about 0.03 eV of the lowest. Another strong transition lies only 0.11 eV higher, and isn't counted.", "Some polarisation reaches 1 per μm at 4.78 eV, and at 4.87 eV all of them do, a spread of 0.10 eV. By axis, it is first reached at 4.78 eV across c and 4.87 eV along c.", "Up to 12 eV, the mean ε₂, smoothed by 0.1 eV, has peaks of 1.6 at 6.5 eV and 3.2 at 10.5 eV.", "The onsets share the error of HSE06's gap. In our tests on crystals other than halides to which it gave 4 to 6 eV, HSE06 missed 14 measured band gaps by 0.4 eV on average, nearly always too narrow, and 28 edges of absorption by as much, either way."]}, "run_times": {"this_property": ["HSE06 single point with band energies (24 atoms, 16 k-points, bands at 1 k-point): 33 s on 16 vCPUs (Intel Xeon).", "r²SCAN single point with independent-particle optics (24 atoms, 54 k-points, 214 bands, k·p interpolation between the k-points): 4.2 min on 4 vCPUs (Intel Xeon).", "r²SCAN single point with independent-particle optics (24 atoms, 54 k-points, 1 k-point for the optics, 66 empty bands): 1.9 min on 4 vCPUs (Intel Xeon).", "Together these used 33 vCPU-minutes."]}}